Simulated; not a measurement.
{"formula": "CuInCrS4", "space_group": "Imma", "property": "Bader charges", "method": {"name": "r²SCAN, with Bader's analysis of the density", "program": "our DFT code", "known_error": "In our tests on over 100 crystals, our DFT code's and VASP's mean charges of an element differed by 0.01 e in the median, and by about 0.3 e at most, in perchlorates, where our DFT code's match a calculation with all the electrons."}, "notes": ["A Bader charge is not an oxidation state: in a salt it's usually smaller, and in an alloy it also counts how the atoms share the space.", "Our own script averages the atoms' charges, and gives any maximum of the density on a bond between two like atoms of a non-metal or metalloid to those atoms.", "Electrons between the atoms, as in an electride, count as an atom's unless the density has a maximum there.", "The remaining notes are on the crystal's structure and ground state.", "Without a U, r²SCAN can turn an insulating sulfide or selenide with moments into a metal, as r²SCAN did GaV₄S₈ in our tests, though most such metals had no gap in HSE06 either.", "r²SCAN can give a metal moments that are too large, or that the real one lacks, and can choose the wrong order."], "values": {"mean_charges_e": {"Cu": 0.68, "In": 1.42, "Cr": 1.42, "S": -0.88}, "mean_basin_volumes_Å3": {"Cu": 14.1, "In": 14.4, "Cr": 9.7, "S": 23.7}}, "structure": {"cell": {"a": 7.102, "b": 7.281, "c": 10.278}, "sites": [["Cu", "4e", 0, 0.25, 0.6267], ["In", "4a", 0, 0, 0], ["Cr", "4c", 0.25, 0.25, 0.25], ["S", "8h", 0, 0.0207, 0.2524], ["S", "8i", 0.2444, 0.25, 0.484]], "relaxed_in": "r²SCAN", "starting_structure": "a calculated one from the Alexandria database"}, "ground_state": {"method": "r²SCAN", "program": "our DFT code", "energy_above_hull_meV_per_atom": 69, "magnetic_order": "ferrimagnetic"}, "run_times": {"this_property": ["Our DFT code, r²SCAN single point with Bader charges (14 atoms, 384 k-points, spin-polarised): 62 s on 16 vCPUs (AMD EPYC)."]}}